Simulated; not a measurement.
{"formula": "Y3Ni2PdIn3", "space_group": "P-62m", "property": "plasma frequency and Fermi velocity", "method": {"name": "r²SCAN", "program": "The DFT code and BoltzTraP2 26.3.1", "known_error": "In our tests on 28 metals, its plasma frequencies missed the measured ones by 13% in the median and were mostly too high, most of all in the magnets Fe and FeSn, at 1.7 and 2.6 times the measured."}, "notes": ["BoltzTraP2 interpolated the bands from 247 irreducible k-points. The sums over the Fermi surface are at 300 K, without spin–orbit coupling. The plasma frequency is Drude's, unscreened. All electrons are taken to have one mean free path λ, which isn't calculated. Correlations that make electrons heavier are left out."], "structure": {"cell": {"a": 7.505, "c": 3.819}, "sites": [["Y", "3f", 0.4098, 0, 0], ["Ni", "2d", "1/3", "2/3", 0.5], ["Pd", "1a", 0, 0, 0], ["In", "3g", 0.7348, 0, 0.5]], "relaxed_in": "r²SCAN", "starting_structure": "a calculated one from the Open Quantum Materials Database"}, "values": {"plasma_frequency_eV": 3.82, "rms_fermi_velocity_1e5_m_per_s": 3.62, "resistivity_times_mean_free_path_1e-16_ohm_m2": 14.9, "lowest_plasma_frequency_eV": 3.06, "highest_plasma_frequency_eV": 5.0, "resistivity_times_mean_free_path_along_best_axis_1e-16_ohm_m2": 8.91, "resistivity_times_mean_free_path_along_worst_axis_1e-16_ohm_m2": 22.4}, "ground_state": {"method": "r²SCAN", "program": "dft", "energy_above_hull_meV_per_atom": 26, "magnetic_order": "none"}, "notes_on_the_results": {"notes": ["The plasma frequency is 3.06 eV in the ab plane and 5.00 along c, with a root mean square of 3.82. On their own k-mesh, these sums have 0.88 states per eV and atom at the Fermi level.", "The resistivity times λ is 22.4 × 10⁻¹⁶ Ω m² in the ab plane and 8.91 along c, with a harmonic mean of 14.9."]}, "run_times": {"this_property": ["r²SCAN single point with band energies, 2 runs (9 atoms, 270 k-points): 25 s (bands at 49 k-points) and 34 s (bands at 108 k-points) on 4 vCPUs (AMD EPYC).", "r²SCAN single point with band energies, 3 runs (9 atoms, 270 k-points): from 20 s (bands at 247 k-points) to 32 s (bands at 320 k-points) on 16 vCPUs (AMD EPYC), summing to 81 s.", "BoltzTraP2, band interpolation and Boltzmann transport, 3 runs (9 atoms, 6 bands): from 5 s (49 irreducible k-points) to 6 s (247 irreducible k-points) on 4 vCPUs (AMD EPYC), summing to 16 s.", "Together these used 27 vCPU-minutes."]}}